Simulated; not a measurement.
{"formula": "Pd2TiAl", "space_group": "P4/mmm", "property": "altermagnetism and spin splitting", "method": {"name": "r²SCAN", "program": "dft", "known_error": "Its classing of a given order agreed with a second analysis for all 137 antiferromagnets in our tests, so it is as sure as the calculated order and structure."}, "notes": ["The remaining notes are on the crystal's structure and ground state.", "r²SCAN can give a metal moments that are too large, or that the real one lacks, and can choose the wrong order."], "structure": {"cell": {"a": 2.907, "c": 7.025}, "sites": [["Pd", "2g", 0, 0, 0.2735], ["Ti", "1c", 0.5, 0.5, 0], ["Al", "1d", 0.5, 0.5, 0.5]], "relaxed_in": "r²SCAN", "starting_structure": "a calculated one from the Alexandria database"}, "values": {"is_altermagnet": false, "largest_spin_moment_within_a_sphere_μB": 0.76}, "ground_state": {"method": "r²SCAN", "program": "dft", "energy_above_hull_meV_per_atom": 20, "magnetic_order": "antiferromagnetic"}, "notes_on_the_results": {"notes": ["In the calculated order, spins are parallel out to 6.50 Å, and opposed in all of the Ti–Ti pairs at 7.02 Å and in all at 7.60 Å. The real crystal's pattern can be another.", "It isn't an altermagnet, since a translation takes one spin's atoms to the other's, which makes the two spins' bands the same at every k-point. None of the orders that were searched is one.", "The remaining notes are on the crystal's structure and ground state.", "The crystal lies 20 meV per atom above another structure of this formula, one from the Materials Project in space group Fm-3m."]}}